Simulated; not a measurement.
{"formula": "Ho2FeC4", "space_group": "Ibam", "property": "magnetic ground state among collinear orders", "method": {"name": "r²SCAN", "program": "our DFT code", "known_error": "On metals of V to Ni other than oxides and halides in our tests, it told rightly whether a magnet has a net moment or is an antiferromagnet in 82 of 96, made strong magnets' net moments 14% too large on average, and gave moments to 13 of 22 that have no magnetic order. Its competing phases and elements may have used one too. Put on one zero, their energies agreed within 0.13 meV per atom in nine of ten, but about one magnetic run in fifty ended in another state."}, "notes": ["The moments are spins alone, and a site's is that within a sphere whose radius is about 0.4 of its atom's shortest bond.", "Ho is calculated as trivalent, with its 4f electrons held in the core, so their moment and levels are left out. Its PAW file is pslibrary's, regenerated with an added f projector that was set by agreement with VASP."], "caution": "Some of these results are doubtful; see the notes after them.", "values": {"magnetic_order_without_4f_moments": "antiferromagnetic", "kind_of_order_is_decided_in_this_method": true, "net_moment_without_4f_moments_μB_per_formula_unit": 0.0, "site_moments_without_4f_moments_μB": {"Fe": [0.53, -0.53]}, "list_of_orders": [{"order": "the ground state's order (spins opposed in none of the Fe–Fe pairs at 2.49 Å and half at 6.04 Å)", "energy_meV_per_magnetic_atom": -3.3}, {"order": "spins opposed in half of the Fe–Fe pairs at 2.49 Å and half at 6.04 Å (0.3 μB on Fe)", "energy_meV_per_magnetic_atom": -0.6}, {"order": "no moments", "energy_meV_per_magnetic_atom": 0}]}, "structure": {"cell": {"a": 7.434, "b": 9.533, "c": 4.981}, "sites": [["Ho", "8j", 0.157, 0.3557, 0], ["Fe", "4a", 0, 0, 0.25], ["C", "8j", 0.1619, 0.6289, 0], ["C", "8j", 0.166, 0.0779, 0]], "relaxed_in": "r²SCAN", "starting_structure": "a calculated one from the Materials Project"}, "ground_state": {"method": "r²SCAN", "program": "our DFT code", "energy_above_hull_meV_per_atom": 0}, "notes_on_the_results": {"notes": ["By their coarse meshes of k-points, the list's energies can be several meV off.", "Spins are parallel out to 4.98 Å, and opposed in half of the Fe–Fe pairs at 6.04 Å and in half at 6.54 Å. The spins form alternating (110) layers, 5.9 Å apart. DFT often gives a metal weak moments, outside its 4f shells, that the real one lacks, so this one's may not be real.", "This is the lowest state found from 15 collinear starts. The list's distances and energies, per Fe, are from rougher runs with fewer k-points, on the structure relaxed from parallel spins. With the two compared states relaxed and with the full k-points, this state lies 7.2 meV per Fe below the state without moments."]}}